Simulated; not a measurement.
{"formula": "AgScF5", "space_group": "Immm", "property": "magnetic ordering temperature, exchange couplings and magnons", "method": {"name": "r²SCAN fit to collinear orders' energies, with a classical Monte Carlo", "program": "The DFT code and UppASD 6.0.2", "known_error": "Our tests had too few crystals with such spins to give its error."}, "notes": ["The couplings are from the energies of collinear orders, with the relaxed crystal held. 20 runs were made, in cells of up to 28 atoms. The k-meshes have 24 to 54 points.", "The magnons are from linear spin-wave theory without anisotropy.", "The Curie–Weiss temperature is much rougher than an ordering temperature, and can have the wrong sign where couplings compete.", "A coupling's neighbours are the number of such pairs that an atom of its first site has, on average.", "With the same couplings, quantum spins S would have mean-field and Curie–Weiss temperatures (S + 1)/S times as large as these classical ones.", "The remaining notes are on the crystal's structure and ground state.", "r²SCAN can choose the wrong magnetic order, or give one to a crystal that really has none."], "caution": "The crystal's structure or ground state is in some doubt; see the notes after the results.", "structure": {"cell": {"a": 3.98, "b": 6.66, "c": 8.072}, "sites": [["Ag", "2a", 0, 0, 0], ["Sc", "2c", 0.5, 0.5, 0], ["F", "2d", 0.5, 0, 0.5], ["F", "4h", 0, 0.3018, 0.5], ["F", "4i", 0, 0, 0.2506]], "relaxed_in": "r²SCAN", "starting_structure": "a calculated one from the Alexandria database"}, "values": {"neel_temperature_K": null, "mean_field_temperature_K": 50, "curie_weiss_temperature_K": -50, "model_keeps_the_order": true, "magnon_bandwidth_meV": 26, "fastest_magnon_speed_km_per_s": 22, "slowest_magnon_speed_km_per_s": 2.6, "mean_spins_with_what_they_induce_μB": {"Ag": 1.0}, "chief_couplings": [{"pair": "Ag–Ag", "distance_Å": 3.98, "neighbours": 2, "spins": "opposed", "J_meV": -3.32}, {"pair": "Ag–Ag", "distance_Å": 7.76, "neighbours": 4, "spins": "opposed", "J_meV": -0.03}, {"pair": "Ag–Ag", "distance_Å": 8.07, "neighbours": 2, "spins": "opposed", "J_meV": -3.02}]}, "ground_state": {"method": "r²SCAN", "program": "dft", "energy_above_hull_meV_per_atom": 66, "magnetic_order": "antiferromagnetic"}, "notes_on_the_results": {"notes": ["They are fitted to E = −Σ J e·e over pairs of unit vectors, so a positive J favours parallel spins. There are 7 couplings, out to 8.1 Å, which take in those of longer bonds. Of the couplings, 4 are too small to tell from none, and taken as none. The fit misses the energies by 0.06 meV per spin, where those energies span 13 meV per spin. Divalent silver is like divalent copper, for which KCuF₃ came out over four times too warm, and it has hardly been tested here.", "All of one atom's couplings add up to: Ag +12.8 meV. In such a sum each counts as positive where it favours this order. In the model, parallel spins lie 13 meV per spin above this order, with the structure held.", "In the model this order is stable against every small turn, so no spiral, canting or other order lies lower.", "In a classical Monte Carlo (UppASD) it orders at 27 K, against 50 K in mean field. In one direction the order has next to no stiffness, so the Monte Carlo's figure depends much on the shape of the sample that was simulated, and isn't given as a value.", "The remaining notes are on the crystal's structure and ground state.", "Without a U, the gap in r²SCAN of a compound with moments on an open d shell can be several times too narrow."]}, "run_times": {"this_property": ["r²SCAN single point, 14 runs (spin-polarised): from 13 s (14 atoms, 54 k-points) to 57 s (28 atoms, 24 k-points) on 4 vCPUs (Intel Xeon), summing to 6.6 min.", "r²SCAN single point, 6 runs (28 atoms, spin-polarised): from 6 s (24 k-points) to 13 s (30 k-points) on 16 vCPUs, summing to 57 s.", "UppASD, classical Heisenberg Monte Carlo temperature scan with the model's ground state and spin waves (2 spins and 8 couplings per cell, supercells of some thousands of spins): 18 s on 16 vCPUs (AMD EPYC).", "Together these used 47 vCPU-minutes."]}}